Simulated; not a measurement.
{"material": "amorphous Mg₀.₈Si₀.₂O₁.₂ on 4H-SiC", "family": "amorphous insulators on GaN and silicon carbide", "design": {"channel": "4H-SiC", "host": "Mg", "guest": "Si", "share": 0.2, "nitrogen": 0}, "what": "one periodic stack of amorphous Mg₀.₈Si₀.₂O₁.₂ and 4H-SiC(0001), with two interfaces", "formula": "Mg44C120H24O78Si131", "method": "Quenched from the melt with the learned potential PET-MAD, and partly relaxed in r²SCAN with the channel's inner planes held. The barriers use this stack's line-up, HSE06 edges for the channel, and dielectric-dependent PBE0 edges for the vibrating glass. The channel is two mirrored halves, whose backs are capped with hydrogen and face each other across a gap.", "check_against_measurements": {"summary": "Barriers for holes were compared with 18 photoemission values from three groups, mostly of simple oxides on GaN. A change of insulator within one group's values was 0.63 eV off, against 1.03 eV for predicting no change, but among the metal oxides alone it was hardly better than predicting no change. Barriers for electrons failed the same check (1.6 eV off, no better than no change), and oxynitrides, the interface's own dipole and the other properties are unchecked.", "properties": {"barrier for holes": {"bar": "missed, with an error in a change of 0.63 eV, where 0.5 was allowed and predicting no change gives 1.03", "least_change_taken_as_resolved": "0.65 eV"}}, "failed": {"barrier for electrons": "an error in a change of 1.63 eV, against a bar of 0.50 and 1.60 for predicting no change"}}, "known_limit": "Against 12 measured cases on GaN and SiC, ten of this method's conduction edges were within about 0.8 eV, as often high as low. MgO's was about 3 eV too low, and that of an oxide of Al and Ti 1.5 eV too high. So a change in the barrier for electrons between insulators was no better than predicting none.", "caveats": ["By our own rule, a cell is partly crystallised if its cations' strongest Bragg peak is over half a perfect crystal's. Glassy ones have 0.15 to 0.4 of it, and some lie between.", "The hybrid's gaps of these glasses can miss those of real films by about 2 eV either way. Silica's is 9.9 eV against a measured 8.9 (Afanas'ev and Stesmans, 2000), and MgO's barriers on GaN are 2.3 eV for holes and 0.1 for electrons, against a measured 1.2 and 2.8 (Supardan and colleagues, 2019)."], "why_null": "On GaN, this method put the conduction edge about 3 eV too low for MgO, and 1.5 eV too high for an oxide of Al and Ti, so it gives no barrier for electrons for insulators like those.", "quench_ps": 14.1, "partly_crystallised": false, "strongest_bragg_peak_of_the_cations": 0.216, "barriers_ev": {"electrons": null, "holes": 2.182}, "r2scan_gap_at_one_k_point_ev": 2.139, "largest_force_left_ev_angstrom": 0.066, "structure_from_learned_potential": {"lattice_angstrom": [[9.228, 5.328, 0.0], [-9.228, 5.328, 0.0], [0.0, 0.0, 45.467]], "sites_fractional": [["Si", 0.9991, 0.4972, 0.6027], ["Si", 0.1701, 0.8384, 0.6024], ["Si", 0.9995, 0.0039, 0.6035], ["Si", 0.1667, 0.3357, 0.5943], ["Si", 0.326, 0.6716, 0.6051], ["Si", 0.337, 0.1726, 0.6042], ["Si", 0.5, 0.5035, 0.6057], ["Si", 0.6679, 0.8356, 0.6036], ["Si", 0.5002, 0.0091, 0.6031], ["Si", 0.6719, 0.3408, 0.6035], ["Si", 0.8368, 0.6695, 0.6035], ["Si", 0.83, 0.1647, 0.6023], ["C", 0.1639, 0.6677, 0.5889], ["C", 0.3337, 0.0064, 0.5887], ["C", 0.1689, 0.1693, 0.5893], ["C", 0.3341, 0.5062, 0.591], ["C", 0.4977, 0.8354, 0.5908], ["C", 0.5011, 0.3389, 0.5902], ["C", 0.6659, 0.6669, 0.5904], ["C", 0.8332, 0.0006, 0.5884], ["C", 0.6679, 0.172, 0.5885], ["C", 0.837, 0.5041, 0.5886], ["C", 0.002, 0.8381, 0.5895], ["C", 0.9986, 0.3317, 0.588], ["Si", 0.1662, 0.6674, 0.5475], ["Si", 0.3338, 0.0015, 0.5474], ["Si", 0.1669, 0.1659, 0.5467], ["Si", 0.3348, 0.5024, 0.5472], ["Si", 0.4993, 0.8339, 0.5483], ["Si", 0.5008, 0.3345, 0.5481], ["Si", 0.6665, 0.6661, 0.5481], ["Si", 0.8327, 0.9993, 0.5473], ["Si", 0.6664, 0.1674, 0.5474], ["Si", 0.834, 0.501, 0.5475], ["Si", 1.0, 0.8337, 0.5477], ["Si", 0.9987, 0.3327, 0.5462], ["C", 0.1667, 0.5, 0.5336], ["C", 0.3333, 0.8333, 0.5336], ["C", 0.1667, 1.0, 0.5336], ["C", 0.3333, 0.3333, 0.5336], ["C", 0.5, 0.6667, 0.5336], ["C", 0.5, 0.1667, 0.5336], ["C", 0.6667, 0.5, 0.5336], ["C", 0.8333, 0.8333, 0.5336], ["C", 0.6667, 1.0, 0.5336], ["C", 0.8333, 0.3333, 0.5336], ["C", 0.0, 0.6667, 0.5336], ["C", 0.0, 0.1667, 0.5336], ["Si", 0.1667, 0.5, 0.492], ["Si", 0.3333, 0.8333, 0.492], ["Si", 0.1667, 1.0, 0.492], ["Si", 0.3333, 0.3333, 0.492], ["Si", 0.5, 0.6667, 0.492], ["Si", 0.5, 0.1667, 0.492], ["Si", 0.6667, 0.5, 0.492], ["Si", 0.8333, 0.8333, 0.492], ["Si", 0.6667, 1.0, 0.492], ["Si", 0.8333, 0.3333, 0.492], ["Si", 0.0, 0.6667, 0.492], ["Si", 0.0, 0.1667, 0.492], ["C", 0.1667, 0.6667, 0.4781], ["C", 0.3333, 0.0, 0.4781], ["C", 0.1667, 0.1667, 0.4781], ["C", 0.3333, 0.5, 0.4781], ["C", 0.5, 0.8333, 0.4781], ["C", 0.5, 0.3333, 0.4781], ["C", 0.6667, 0.6667, 0.4781], ["C", 0.8333, 0.0, 0.4781], ["C", 0.6667, 0.1667, 0.4781], ["C", 0.8333, 0.5, 0.4781], ["C", 0.0, 0.8333, 0.4781], ["C", 0.0, 0.3333, 0.4781], ["Si", 0.1667, 0.6667, 0.4366], ["Si", 0.3333, 0.0, 0.4366], ["Si", 0.1667, 0.1667, 0.4366], ["Si", 0.3333, 0.5, 0.4366], ["Si", 0.5, 0.8333, 0.4366], ["Si", 0.5, 0.3333, 0.4366], ["Si", 0.6667, 0.6667, 0.4366], ["Si", 0.8333, 0.0, 0.4366], ["Si", 0.6667, 0.1667, 0.4366], ["Si", 0.8333, 0.5, 0.4366], ["Si", 0.0, 0.8333, 0.4366], ["Si", 0.0, 0.3333, 0.4366], ["C", 1.0, 0.5, 0.4229], ["C", 0.1667, 0.8333, 0.4229], ["C", 0.0, 0.0, 0.4229], ["C", 0.1667, 0.3333, 0.4229], ["C", 0.3333, 0.6667, 0.4229], ["C", 0.3333, 0.1667, 0.4229], ["C", 0.5, 0.5, 0.4229], ["C", 0.6667, 0.8333, 0.4229], ["C", 0.5, 1.0, 0.4229], ["C", 0.6667, 0.3333, 0.4229], ["C", 0.8333, 0.6667, 0.4229], ["C", 0.8333, 0.1667, 0.4229], ["Si", 1.0, 0.5, 0.3812], ["Si", 0.1667, 0.8333, 0.3812], ["Si", 0.0, 0.0, 0.3812], ["Si", 0.1667, 0.3333, 0.3812], ["Si", 0.3333, 0.6667, 0.3812], ["Si", 0.3333, 0.1667, 0.3812], ["Si", 0.5, 0.5, 0.3812], ["Si", 0.6667, 0.8333, 0.3812], ["Si", 0.5, 1.0, 0.3812], ["Si", 0.6667, 0.3333, 0.3812], ["Si", 0.8333, 0.6667, 0.3812], ["Si", 0.8333, 0.1667, 0.3812], ["C", 0.1667, 0.6667, 0.3673], ["C", 0.3333, 0.0, 0.3673], ["C", 0.1667, 0.1667, 0.3673], ["C", 0.3333, 0.5, 0.3673], ["C", 0.5, 0.8333, 0.3673], ["C", 0.5, 0.3333, 0.3673], ["C", 0.6667, 0.6667, 0.3673], ["C", 0.8333, 0.0, 0.3673], ["C", 0.6667, 0.1667, 0.3673], ["C", 0.8333, 0.5, 0.3673], ["C", 0.0, 0.8333, 0.3673], ["C", 0.0, 0.3333, 0.3673], ["H", 0.1667, 0.6667, 0.3438], ["H", 0.3333, 0.0, 0.3438], ["H", 0.1667, 0.1667, 0.3438], ["H", 0.3333, 0.5, 0.3438], ["H", 0.5, 0.8333, 0.3438], ["H", 0.5, 0.3333, 0.3438], ["H", 0.6667, 0.6667, 0.3438], ["H", 0.8333, 0.0, 0.3438], ["H", 0.6667, 0.1667, 0.3438], ["H", 0.8333, 0.5, 0.3438], ["H", 0.0, 0.8333, 0.3438], ["H", 0.0, 0.3333, 0.3438], ["Si", 0.9994, 0.5021, 0.0008], ["Si", 0.1674, 0.8317, 0.0014], ["Si", 0.9992, 0.9972, 0.9979], ["Si", 0.1692, 0.3383, 0.9997], ["Si", 0.3361, 0.6685, 0.0021], ["Si", 0.3402, 0.1691, 0.9993], ["Si", 0.4999, 0.5009, 0.002], ["Si", 0.6668, 0.8354, 0.9987], ["Si", 0.5015, 0.0024, 0.0003], ["Si", 0.6728, 0.3438, 0.0019], ["Si", 0.8341, 0.6653, 0.0022], ["Si", 0.834, 0.1678, 0.9984], ["C", 0.1677, 0.6652, 0.0144], ["C", 0.3345, 0.0012, 0.014], ["C", 0.1685, 0.1682, 0.011], ["C", 0.3331, 0.5003, 0.0152], ["C", 0.5018, 0.8358, 0.014], ["C", 0.5023, 0.3356, 0.0144], ["C", 0.6671, 0.6688, 0.0136], ["C", 0.835, 0.0021, 0.0126], ["C", 0.6695, 0.1711, 0.0131], ["C", 0.8375, 0.5028, 0.0163], ["C", 0.001, 0.835, 0.014], ["C", 0.0008, 0.3339, 0.0125], ["Si", 0.1666, 0.6662, 0.0559], ["Si", 0.3336, 0.0005, 0.0555], ["Si", 0.1668, 0.1667, 0.0545], ["Si", 0.3328, 0.4997, 0.0562], ["Si", 0.5005, 0.8339, 0.0555], ["Si", 0.5002, 0.3334, 0.0558], ["Si", 0.6667, 0.6675, 0.0555], ["Si", 0.8336, 0.0003, 0.0547], ["Si", 0.6674, 0.1672, 0.0552], ["Si", 0.8342, 0.5004, 0.0567], ["Si", 0.0001, 0.8341, 0.0555], ["Si", 0.0, 0.3331, 0.0551], ["C", 0.1667, 0.5, 0.0691], ["C", 0.3333, 0.8333, 0.0691], ["C", 0.1667, 1.0, 0.0691], ["C", 0.3333, 0.3333, 0.0691], ["C", 0.5, 0.6667, 0.0691], ["C", 0.5, 0.1667, 0.0691], ["C", 0.6667, 0.5, 0.0691], ["C", 0.8333, 0.8333, 0.0691], ["C", 0.6667, 1.0, 0.0691], ["C", 0.8333, 0.3333, 0.0691], ["C", 0.0, 0.6667, 0.0691], ["C", 0.0, 0.1667, 0.0691], ["Si", 0.1667, 0.5, 0.1108], ["Si", 0.3333, 0.8333, 0.1108], ["Si", 0.1667, 1.0, 0.1108], ["Si", 0.3333, 0.3333, 0.1108], ["Si", 0.5, 0.6667, 0.1108], ["Si", 0.5, 0.1667, 0.1108], ["Si", 0.6667, 0.5, 0.1108], ["Si", 0.8333, 0.8333, 0.1108], ["Si", 0.6667, 1.0, 0.1108], ["Si", 0.8333, 0.3333, 0.1108], ["Si", 0.0, 0.6667, 0.1108], ["Si", 0.0, 0.1667, 0.1108], ["C", 0.1667, 0.6667, 0.1246], ["C", 0.3333, 0.0, 0.1246], ["C", 0.1667, 0.1667, 0.1246], ["C", 0.3333, 0.5, 0.1246], ["C", 0.5, 0.8333, 0.1246], ["C", 0.5, 0.3333, 0.1246], ["C", 0.6667, 0.6667, 0.1246], ["C", 0.8333, 0.0, 0.1246], ["C", 0.6667, 0.1667, 0.1246], ["C", 0.8333, 0.5, 0.1246], ["C", 0.0, 0.8333, 0.1246], ["C", 0.0, 0.3333, 0.1246], ["Si", 0.1667, 0.6667, 0.1661], ["Si", 0.3333, 0.0, 0.1661], ["Si", 0.1667, 0.1667, 0.1661], ["Si", 0.3333, 0.5, 0.1661], ["Si", 0.5, 0.8333, 0.1661], ["Si", 0.5, 0.3333, 0.1661], ["Si", 0.6667, 0.6667, 0.1661], ["Si", 0.8333, 0.0, 0.1661], ["Si", 0.6667, 0.1667, 0.1661], ["Si", 0.8333, 0.5, 0.1661], ["Si", 0.0, 0.8333, 0.1661], ["Si", 0.0, 0.3333, 0.1661], ["C", 1.0, 0.5, 0.1799], ["C", 0.1667, 0.8333, 0.1799], ["C", 0.0, 0.0, 0.1799], ["C", 0.1667, 0.3333, 0.1799], ["C", 0.3333, 0.6667, 0.1799], ["C", 0.3333, 0.1667, 0.1799], ["C", 0.5, 0.5, 0.1799], ["C", 0.6667, 0.8333, 0.1799], ["C", 0.5, 1.0, 0.1799], ["C", 0.6667, 0.3333, 0.1799], ["C", 0.8333, 0.6667, 0.1799], ["C", 0.8333, 0.1667, 0.1799], ["Si", 1.0, 0.5, 0.2215], ["Si", 0.1667, 0.8333, 0.2215], ["Si", 0.0, 0.0, 0.2215], ["Si", 0.1667, 0.3333, 0.2215], ["Si", 0.3333, 0.6667, 0.2215], ["Si", 0.3333, 0.1667, 0.2215], ["Si", 0.5, 0.5, 0.2215], ["Si", 0.6667, 0.8333, 0.2215], ["Si", 0.5, 1.0, 0.2215], ["Si", 0.6667, 0.3333, 0.2215], ["Si", 0.8333, 0.6667, 0.2215], ["Si", 0.8333, 0.1667, 0.2215], ["C", 0.1667, 0.6667, 0.2354], ["C", 0.3333, 0.0, 0.2354], ["C", 0.1667, 0.1667, 0.2354], ["C", 0.3333, 0.5, 0.2354], ["C", 0.5, 0.8333, 0.2354], ["C", 0.5, 0.3333, 0.2354], ["C", 0.6667, 0.6667, 0.2354], ["C", 0.8333, 0.0, 0.2354], ["C", 0.6667, 0.1667, 0.2354], ["C", 0.8333, 0.5, 0.2354], ["C", 0.0, 0.8333, 0.2354], ["C", 0.0, 0.3333, 0.2354], ["H", 0.1667, 0.6667, 0.2589], ["H", 0.3333, 0.0, 0.2589], ["H", 0.1667, 0.1667, 0.2589], ["H", 0.3333, 0.5, 0.2589], ["H", 0.5, 0.8333, 0.2589], ["H", 0.5, 0.3333, 0.2589], ["H", 0.6667, 0.6667, 0.2589], ["H", 0.8333, 0.0, 0.2589], ["H", 0.6667, 0.1667, 0.2589], ["H", 0.8333, 0.5, 0.2589], ["H", 0.0, 0.8333, 0.2589], ["H", 0.0, 0.3333, 0.2589], ["Si", 0.3988, 0.6764, 0.8321], ["O", 0.9, 0.6054, 0.7272], ["O", 0.972, 0.1819, 0.9052], ["O", 0.6803, 0.8441, 0.6393], ["Mg", 0.1418, 0.5586, 0.7605], ["O", 0.7265, 0.3343, 0.7419], ["Mg", 0.1491, 0.1523, 0.6699], ["O", 0.5028, 0.0068, 0.7419], ["O", 0.7115, 0.6432, 0.8373], ["Si", 0.8786, 0.4434, 0.7231], ["Mg", 0.3295, 0.8885, 0.9403], ["Si", 0.3426, 0.8868, 0.7535], ["Mg", 0.6744, 0.7007, 0.7194], ["O", 0.4835, 0.4983, 0.6423], ["Si", 0.1692, 0.9084, 0.8568], ["O", 0.9797, 0.496, 0.9642], ["O", 0.9764, 0.3188, 0.8334], ["O", 0.4181, 0.8415, 0.9094], ["Mg", 0.8367, 0.9966, 0.9399], ["Mg", 0.2955, 0.2895, 0.7719], ["Si", 0.3451, 0.5122, 0.9513], ["O", 0.5099, 0.1641, 0.9147], ["O", 0.3006, 0.3795, 0.6877], ["O", 0.8239, 0.3723, 0.6904], ["O", 0.1653, 0.8172, 0.9662], ["Mg", 0.3475, 0.0277, 0.6672], ["Si", 0.0067, 0.0505, 0.7681], ["O", 0.9222, 0.6438, 0.9207], ["Mg", 0.6535, 0.9987, 0.6562], ["O", 0.3462, 0.0426, 0.8518], ["Mg", 0.6314, 0.1664, 0.711], ["O", 0.3927, 0.5628, 0.9182], ["Mg", 0.8742, 0.5298, 0.6605], ["O", 0.2288, 0.995, 0.9218], ["O", 0.5656, 0.3848, 0.8643], ["Mg", 0.9903, 0.5907, 0.8876], ["O", 0.0127, 0.2023, 0.6907], ["O", 0.4776, 0.1944, 0.6966], ["O", 0.2588, 0.4496, 0.7596], ["O", 0.8327, 0.1702, 0.9615], ["O", 0.1853, 0.3731, 0.962], ["Mg", 0.5611, 0.5361, 0.7998], ["Si", 0.847, 0.5132, 0.9459], ["O", 0.4953, 0.6721, 0.6919], ["O", 0.1625, 0.7707, 0.8737], ["Si", 0.2248, 0.7408, 0.6624], ["O", 0.5867, 0.4957, 0.6929], ["Mg", 0.2963, 0.1036, 0.7251], ["O", 0.6077, 0.8122, 0.743], ["Mg", 0.0091, 0.5161, 0.8228], ["Mg", 0.2901, 0.6734, 0.8857], ["Mg", 0.4043, 0.4463, 0.8852], ["O", 0.5026, 0.0245, 0.6384], ["O", 0.0132, 0.6131, 0.7856], ["Mg", 0.6088, 0.256, 0.7782], ["O", 0.141, 0.1442, 0.7449], ["O", 0.6404, 0.1056, 0.7983], ["Mg", 0.8441, 0.636, 0.7666], ["O", 0.0894, 0.8628, 0.8255], ["Mg", 0.675, 0.7787, 0.8608], ["O", 0.6666, 0.8425, 0.9631], ["O", 0.4357, 0.8358, 0.8449], ["Mg", 0.5249, 0.3257, 0.6634], ["O", 0.074, 0.6653, 0.6802], ["Mg", 0.3676, 0.2455, 0.8434], ["Mg", 0.7859, 0.1446, 0.8282], ["Mg", 0.0284, 0.8357, 0.9406], ["O", 0.332, 0.2741, 0.9123], ["O", 0.2952, 0.6624, 0.641], ["Mg", 0.9935, 0.3513, 0.9323], ["O", 0.9926, 0.4689, 0.6375], ["Mg", 0.1377, 0.1472, 0.8948], ["O", 0.5046, 0.0079, 0.9646], ["Mg", 0.1744, 0.3433, 0.8197], ["Mg", 0.0468, 0.8133, 0.7069], ["Mg", 0.7991, 0.0531, 0.8814], ["Mg", 0.9361, 0.3017, 0.6671], ["Mg", 0.1171, 0.8335, 0.7853], ["O", 0.1972, 0.845, 0.6381], ["O", 0.8105, 0.3741, 0.9208], ["O", 0.7207, 0.8763, 0.9033], ["O", 0.671, 0.4179, 0.8087], ["Mg", 0.0643, 0.3414, 0.8723], ["O", 0.4365, 0.2419, 0.7572], ["O", 0.2241, 0.5647, 0.8293], ["O", 0.9595, 0.8791, 0.7746], ["O", 0.1051, 0.4988, 0.8983], ["Mg", 0.6784, 0.3031, 0.8859], ["O", 0.6843, 0.3641, 0.6386], ["Mg", 0.4564, 0.9881, 0.8191], ["O", 0.1795, 0.01, 0.6901], ["O", 0.4754, 0.4957, 0.9661], ["Si", 0.4549, 0.5185, 0.6787], ["O", 0.2034, 0.8971, 0.7421], ["O", 0.4543, 0.627, 0.8621], ["O", 0.6335, 0.5692, 0.7577], ["O", 0.0776, 0.9808, 0.8703], ["O", 0.8472, 0.4922, 0.8558], ["O", 0.989, 0.9804, 0.9617], ["O", 0.8065, 0.9748, 0.843], ["O", 0.371, 0.364, 0.8109], ["Mg", 0.8613, 0.0288, 0.7114], ["Si", 0.7044, 0.4893, 0.8414], ["Mg", 0.6653, 0.9891, 0.7642], ["O", 0.8602, 0.8432, 0.7012], ["Mg", 0.4423, 0.6458, 0.76], ["O", 0.4887, 0.6806, 0.8032], ["O", 0.344, 0.6566, 0.9654], ["O", 0.2225, 0.3001, 0.8625], ["O", 0.3525, 0.8521, 0.6839], ["O", 0.6834, 0.0261, 0.6973], ["Mg", 0.5696, 0.39, 0.7296], ["Mg", 0.1449, 0.3358, 0.7215], ["Mg", 0.473, 0.992, 0.8801], ["O", 0.8453, 0.6754, 0.6393], ["Si", 0.3619, 0.1575, 0.9281], ["O", 0.3375, 0.1814, 0.6402], ["O", 0.8379, 0.6455, 0.9669], ["O", 0.3192, 0.7276, 0.746], ["O", 0.8726, 0.0671, 0.756], ["O", 0.3256, 0.8972, 0.7887], ["Mg", 0.4964, 0.8398, 0.7101], ["O", 0.6766, 0.1337, 0.8683], ["O", 0.0746, 0.135, 0.8001], ["Mg", 0.9761, 0.9657, 0.8287], ["O", 0.8249, 0.1599, 0.6375], ["Mg", 0.8472, 0.8407, 0.6588], ["O", 0.3667, 0.1803, 0.9638], ["Mg", 0.6577, 0.1904, 0.9454], ["Mg", 0.545, 0.7797, 0.927], ["O", 0.0065, 0.0133, 0.6389], ["O", 0.0142, 0.4242, 0.732], ["O", 0.6934, 0.3713, 0.9659]]}, "structure_after_r2scan": {"lattice_angstrom": [[9.228, 5.328, 0.0], [-9.228, 5.328, 0.0], [0.0, 0.0, 45.467]], "sites_fractional": [["Si", 0.9969, 0.4932, 0.6025], ["Si", 0.1681, 0.8334, 0.6023], ["Si", 0.9974, 0.9994, 0.6033], ["Si", 0.165, 0.3325, 0.5949], ["Si", 0.3241, 0.6669, 0.6047], ["Si", 0.3348, 0.1677, 0.604], ["Si", 0.4985, 0.4992, 0.6053], ["Si", 0.6664, 0.8317, 0.6035], ["Si", 0.4985, 0.0051, 0.6031], ["Si", 0.6696, 0.3369, 0.6031], ["Si", 0.8351, 0.6656, 0.6033], ["Si", 0.828, 0.1608, 0.6022], ["C", 0.1621, 0.6638, 0.5886], ["C", 0.3317, 0.0018, 0.5887], ["C", 0.1671, 0.1662, 0.5894], ["C", 0.333, 0.5027, 0.5906], ["C", 0.4964, 0.8321, 0.5908], ["C", 0.499, 0.3348, 0.5899], ["C", 0.6645, 0.6636, 0.5901], ["C", 0.8316, 0.9974, 0.5882], ["C", 0.6661, 0.1686, 0.5884], ["C", 0.835, 0.5006, 0.5884], ["C", 0.0009, 0.8343, 0.5893], ["C", 0.9972, 0.3283, 0.5879], ["Si", 0.1657, 0.6667, 0.5475], ["Si", 0.3336, 0.0008, 0.5476], ["Si", 0.1666, 0.1657, 0.5468], ["Si", 0.3343, 0.5015, 0.5472], ["Si", 0.4991, 0.8333, 0.5484], ["Si", 0.5004, 0.3337, 0.5481], ["Si", 0.6663, 0.6655, 0.5482], ["Si", 0.8324, 0.9988, 0.5474], ["Si", 0.6662, 0.1667, 0.5475], ["Si", 0.8338, 0.5006, 0.5475], ["Si", 0.9997, 0.833, 0.5478], ["Si", 0.9987, 0.3321, 0.5463], ["C", 0.1667, 0.5, 0.5336], ["C", 0.3333, 0.8333, 0.5336], ["C", 0.1667, 1.0, 0.5336], ["C", 0.3333, 0.3333, 0.5336], ["C", 0.5, 0.6667, 0.5336], ["C", 0.5, 0.1667, 0.5336], ["C", 0.6667, 0.5, 0.5336], ["C", 0.8333, 0.8333, 0.5336], ["C", 0.6667, 1.0, 0.5336], ["C", 0.8333, 0.3333, 0.5336], ["C", 0.0, 0.6667, 0.5336], ["C", 0.0, 0.1667, 0.5336], ["Si", 0.1667, 0.5, 0.492], ["Si", 0.3333, 0.8333, 0.492], ["Si", 0.1667, 1.0, 0.492], ["Si", 0.3333, 0.3333, 0.492], ["Si", 0.5, 0.6667, 0.492], ["Si", 0.5, 0.1667, 0.492], ["Si", 0.6667, 0.5, 0.492], ["Si", 0.8333, 0.8333, 0.492], ["Si", 0.6667, 1.0, 0.492], ["Si", 0.8333, 0.3333, 0.492], ["Si", 0.0, 0.6667, 0.492], ["Si", 0.0, 0.1667, 0.492], ["C", 0.1667, 0.6667, 0.4781], ["C", 0.3333, 0.0, 0.4781], ["C", 0.1667, 0.1667, 0.4781], ["C", 0.3333, 0.5, 0.4781], ["C", 0.5, 0.8333, 0.4781], ["C", 0.5, 0.3333, 0.4781], ["C", 0.6667, 0.6667, 0.4781], ["C", 0.8333, 0.0, 0.4781], ["C", 0.6667, 0.1667, 0.4781], ["C", 0.8333, 0.5, 0.4781], ["C", 0.0, 0.8333, 0.4781], ["C", 0.0, 0.3333, 0.4781], ["Si", 0.1667, 0.6667, 0.4366], ["Si", 0.3333, 0.0, 0.4366], ["Si", 0.1667, 0.1667, 0.4366], ["Si", 0.3333, 0.5, 0.4366], ["Si", 0.5, 0.8333, 0.4366], ["Si", 0.5, 0.3333, 0.4366], ["Si", 0.6667, 0.6667, 0.4366], ["Si", 0.8333, 0.0, 0.4366], ["Si", 0.6667, 0.1667, 0.4366], ["Si", 0.8333, 0.5, 0.4366], ["Si", 0.0, 0.8333, 0.4366], ["Si", 0.0, 0.3333, 0.4366], ["C", 1.0, 0.5, 0.4229], ["C", 0.1667, 0.8333, 0.4229], ["C", 0.0, 0.0, 0.4229], ["C", 0.1667, 0.3333, 0.4229], ["C", 0.3333, 0.6667, 0.4229], ["C", 0.3333, 0.1667, 0.4229], ["C", 0.5, 0.5, 0.4229], ["C", 0.6667, 0.8333, 0.4229], ["C", 0.5, 1.0, 0.4229], ["C", 0.6667, 0.3333, 0.4229], ["C", 0.8333, 0.6667, 0.4229], ["C", 0.8333, 0.1667, 0.4229], ["Si", 1.0, 0.5, 0.3812], ["Si", 0.1667, 0.8333, 0.3812], ["Si", 0.0, 0.0, 0.3812], ["Si", 0.1667, 0.3333, 0.3812], ["Si", 0.3333, 0.6667, 0.3812], ["Si", 0.3333, 0.1667, 0.3812], ["Si", 0.5, 0.5, 0.3812], ["Si", 0.6667, 0.8333, 0.3812], ["Si", 0.5, 1.0, 0.3812], ["Si", 0.6667, 0.3333, 0.3812], ["Si", 0.8333, 0.6667, 0.3812], ["Si", 0.8333, 0.1667, 0.3812], ["C", 0.1667, 0.6667, 0.3673], ["C", 0.3333, 0.0, 0.3673], ["C", 0.1667, 0.1667, 0.3673], ["C", 0.3333, 0.5, 0.3673], ["C", 0.5, 0.8333, 0.3673], ["C", 0.5, 0.3333, 0.3673], ["C", 0.6667, 0.6667, 0.3673], ["C", 0.8333, 0.0, 0.3673], ["C", 0.6667, 0.1667, 0.3673], ["C", 0.8333, 0.5, 0.3673], ["C", 0.0, 0.8333, 0.3673], ["C", 0.0, 0.3333, 0.3673], ["H", 0.1667, 0.6667, 0.3438], ["H", 0.3333, 0.0, 0.3438], ["H", 0.1667, 0.1667, 0.3438], ["H", 0.3333, 0.5, 0.3438], ["H", 0.5, 0.8333, 0.3438], ["H", 0.5, 0.3333, 0.3438], ["H", 0.6667, 0.6667, 0.3438], ["H", 0.8333, 0.0, 0.3438], ["H", 0.6667, 0.1667, 0.3438], ["H", 0.8333, 0.5, 0.3438], ["H", 0.0, 0.8333, 0.3438], ["H", 0.0, 0.3333, 0.3438], ["Si", 0.9986, 0.5002, 0.0005], ["Si", 0.167, 0.8303, 0.0008], ["Si", 0.9986, 0.995, 0.9977], ["Si", 0.1685, 0.3365, 0.9995], ["Si", 0.3352, 0.6668, 0.0018], ["Si", 0.3393, 0.1673, 0.9991], ["Si", 0.499, 0.4995, 0.0015], ["Si", 0.6662, 0.8339, 0.9982], ["Si", 0.5005, 0.0003, 1.0], ["Si", 0.6714, 0.3418, 0.0015], ["Si", 0.8336, 0.6635, 0.0017], ["Si", 0.8336, 0.166, 0.9982], ["C", 0.167, 0.664, 0.0141], ["C", 0.3337, 0.9998, 0.0139], ["C", 0.168, 0.1667, 0.0109], ["C", 0.3325, 0.499, 0.0151], ["C", 0.5011, 0.8341, 0.0138], ["C", 0.5014, 0.3343, 0.0141], ["C", 0.6668, 0.6673, 0.0133], ["C", 0.8345, 0.0004, 0.0125], ["C", 0.6688, 0.1695, 0.0129], ["C", 0.8364, 0.501, 0.016], ["C", 0.0005, 0.833, 0.0139], ["C", 0.0004, 0.3327, 0.0125], ["Si", 0.1664, 0.6659, 0.0556], ["Si", 0.3333, 0.0, 0.0552], ["Si", 0.1666, 0.1664, 0.0543], ["Si", 0.3328, 0.4995, 0.056], ["Si", 0.5004, 0.8336, 0.0553], ["Si", 0.5001, 0.3333, 0.0556], ["Si", 0.6666, 0.6672, 0.0551], ["Si", 0.8335, 1.0, 0.0545], ["Si", 0.6672, 0.1671, 0.0549], ["Si", 0.834, 0.5001, 0.0564], ["Si", 0.0, 0.8336, 0.0552], ["Si", 0.9999, 0.3329, 0.0549], ["C", 0.1667, 0.5, 0.0691], ["C", 0.3333, 0.8333, 0.0691], ["C", 0.1667, 1.0, 0.0691], ["C", 0.3333, 0.3333, 0.0691], ["C", 0.5, 0.6667, 0.0691], ["C", 0.5, 0.1667, 0.0691], ["C", 0.6667, 0.5, 0.0691], ["C", 0.8333, 0.8333, 0.0691], ["C", 0.6667, 1.0, 0.0691], ["C", 0.8333, 0.3333, 0.0691], ["C", 0.0, 0.6667, 0.0691], ["C", 0.0, 0.1667, 0.0691], ["Si", 0.1667, 0.5, 0.1108], ["Si", 0.3333, 0.8333, 0.1108], ["Si", 0.1667, 1.0, 0.1108], ["Si", 0.3333, 0.3333, 0.1108], ["Si", 0.5, 0.6667, 0.1108], ["Si", 0.5, 0.1667, 0.1108], ["Si", 0.6667, 0.5, 0.1108], ["Si", 0.8333, 0.8333, 0.1108], ["Si", 0.6667, 1.0, 0.1108], ["Si", 0.8333, 0.3333, 0.1108], ["Si", 0.0, 0.6667, 0.1108], ["Si", 0.0, 0.1667, 0.1108], ["C", 0.1667, 0.6667, 0.1246], ["C", 0.3333, 0.0, 0.1246], ["C", 0.1667, 0.1667, 0.1246], ["C", 0.3333, 0.5, 0.1246], ["C", 0.5, 0.8333, 0.1246], ["C", 0.5, 0.3333, 0.1246], ["C", 0.6667, 0.6667, 0.1246], ["C", 0.8333, 0.0, 0.1246], ["C", 0.6667, 0.1667, 0.1246], ["C", 0.8333, 0.5, 0.1246], ["C", 0.0, 0.8333, 0.1246], ["C", 0.0, 0.3333, 0.1246], ["Si", 0.1667, 0.6667, 0.1661], ["Si", 0.3333, 0.0, 0.1661], ["Si", 0.1667, 0.1667, 0.1661], ["Si", 0.3333, 0.5, 0.1661], ["Si", 0.5, 0.8333, 0.1661], ["Si", 0.5, 0.3333, 0.1661], ["Si", 0.6667, 0.6667, 0.1661], ["Si", 0.8333, 0.0, 0.1661], ["Si", 0.6667, 0.1667, 0.1661], ["Si", 0.8333, 0.5, 0.1661], ["Si", 0.0, 0.8333, 0.1661], ["Si", 0.0, 0.3333, 0.1661], ["C", 1.0, 0.5, 0.1799], ["C", 0.1667, 0.8333, 0.1799], ["C", 0.0, 0.0, 0.1799], ["C", 0.1667, 0.3333, 0.1799], ["C", 0.3333, 0.6667, 0.1799], ["C", 0.3333, 0.1667, 0.1799], ["C", 0.5, 0.5, 0.1799], ["C", 0.6667, 0.8333, 0.1799], ["C", 0.5, 1.0, 0.1799], ["C", 0.6667, 0.3333, 0.1799], ["C", 0.8333, 0.6667, 0.1799], ["C", 0.8333, 0.1667, 0.1799], ["Si", 1.0, 0.5, 0.2215], ["Si", 0.1667, 0.8333, 0.2215], ["Si", 0.0, 0.0, 0.2215], ["Si", 0.1667, 0.3333, 0.2215], ["Si", 0.3333, 0.6667, 0.2215], ["Si", 0.3333, 0.1667, 0.2215], ["Si", 0.5, 0.5, 0.2215], ["Si", 0.6667, 0.8333, 0.2215], ["Si", 0.5, 1.0, 0.2215], ["Si", 0.6667, 0.3333, 0.2215], ["Si", 0.8333, 0.6667, 0.2215], ["Si", 0.8333, 0.1667, 0.2215], ["C", 0.1667, 0.6667, 0.2354], ["C", 0.3333, 0.0, 0.2354], ["C", 0.1667, 0.1667, 0.2354], ["C", 0.3333, 0.5, 0.2354], ["C", 0.5, 0.8333, 0.2354], ["C", 0.5, 0.3333, 0.2354], ["C", 0.6667, 0.6667, 0.2354], ["C", 0.8333, 0.0, 0.2354], ["C", 0.6667, 0.1667, 0.2354], ["C", 0.8333, 0.5, 0.2354], ["C", 0.0, 0.8333, 0.2354], ["C", 0.0, 0.3333, 0.2354], ["H", 0.1667, 0.6667, 0.2589], ["H", 0.3333, 0.0, 0.2589], ["H", 0.1667, 0.1667, 0.2589], ["H", 0.3333, 0.5, 0.2589], ["H", 0.5, 0.8333, 0.2589], ["H", 0.5, 0.3333, 0.2589], ["H", 0.6667, 0.6667, 0.2589], ["H", 0.8333, 0.0, 0.2589], ["H", 0.6667, 0.1667, 0.2589], ["H", 0.8333, 0.5, 0.2589], ["H", 0.0, 0.8333, 0.2589], ["H", 0.0, 0.3333, 0.2589], ["Si", 0.3989, 0.6608, 0.8329], ["O", 0.8932, 0.5863, 0.7278], ["O", 0.9716, 0.17, 0.9054], ["O", 0.6785, 0.8381, 0.639], ["Mg", 0.1355, 0.5356, 0.7593], ["O", 0.7239, 0.3228, 0.7431], ["Mg", 0.1455, 0.1384, 0.6694], ["O", 0.4927, 0.9877, 0.7425], ["O", 0.7115, 0.6247, 0.8351], ["Si", 0.8735, 0.4267, 0.722], ["Mg", 0.3304, 0.8873, 0.9396], ["Si", 0.3302, 0.8638, 0.7531], ["Mg", 0.6792, 0.6842, 0.7217], ["O", 0.4809, 0.4904, 0.6417], ["Si", 0.1638, 0.8935, 0.856], ["O", 0.9781, 0.4919, 0.9639], ["O", 0.9727, 0.3006, 0.834], ["O", 0.418, 0.8346, 0.9093], ["Mg", 0.8383, 0.9938, 0.9394], ["Mg", 0.2884, 0.2721, 0.7725], ["Si", 0.3423, 0.5089, 0.951], ["O", 0.5081, 0.1575, 0.9146], ["O", 0.3, 0.3641, 0.687], ["O", 0.8126, 0.3549, 0.6898], ["O", 0.1658, 0.8165, 0.9656], ["Mg", 0.3414, 0.0143, 0.6669], ["Si", 0.0048, 0.0487, 0.7681], ["O", 0.9181, 0.6368, 0.92], ["Mg", 0.6498, 0.9903, 0.6562], ["O", 0.3415, 0.0254, 0.8504], ["Mg", 0.6218, 0.147, 0.7116], ["O", 0.3878, 0.5577, 0.9177], ["Mg", 0.8649, 0.5179, 0.66], ["O", 0.2256, 0.9949, 0.9211], ["O", 0.5693, 0.3631, 0.861], ["Mg", 0.9858, 0.5793, 0.8875], ["O", 0.0079, 0.188, 0.6897], ["O", 0.4718, 0.1804, 0.6969], ["O", 0.254, 0.432, 0.7588], ["O", 0.8329, 0.1679, 0.9613], ["O", 0.1835, 0.3696, 0.9618], ["Mg", 0.5578, 0.5263, 0.7998], ["Si", 0.8453, 0.5078, 0.9456], ["O", 0.4908, 0.6576, 0.6915], ["O", 0.1591, 0.7617, 0.875], ["Si", 0.2192, 0.729, 0.6622], ["O", 0.5846, 0.4808, 0.6921], ["Mg", 0.2837, 0.082, 0.7252], ["O", 0.6029, 0.7932, 0.7431], ["Mg", 0.0108, 0.4985, 0.8235], ["Mg", 0.2833, 0.6666, 0.8861], ["Mg", 0.3987, 0.4382, 0.885], ["O", 0.5005, 0.0192, 0.6384], ["O", 0.0048, 0.5791, 0.7851], ["Mg", 0.5894, 0.2222, 0.7775], ["O", 0.1338, 0.1328, 0.7434], ["O", 0.6278, 0.0806, 0.7986], ["Mg", 0.8061, 0.5355, 0.7688], ["O", 0.0806, 0.8341, 0.8253], ["Mg", 0.6839, 0.7636, 0.8602], ["O", 0.6666, 0.8408, 0.9626], ["O", 0.4289, 0.8179, 0.8457], ["Mg", 0.5193, 0.3102, 0.6632], ["O", 0.0673, 0.6519, 0.6798], ["Mg", 0.3656, 0.2309, 0.8434], ["Mg", 0.7804, 0.1278, 0.8279], ["Mg", 0.0251, 0.8296, 0.9403], ["O", 0.3348, 0.2729, 0.9123], ["O", 0.2897, 0.6522, 0.6405], ["Mg", 0.9914, 0.3433, 0.9323], ["O", 0.9866, 0.4606, 0.6372], ["Mg", 0.1391, 0.1344, 0.8946], ["O", 0.5038, 0.0054, 0.9643], ["Mg", 0.1754, 0.331, 0.8208], ["Mg", 0.0376, 0.7965, 0.7072], ["Mg", 0.8036, 0.0396, 0.8801], ["Mg", 0.9337, 0.2924, 0.667], ["Mg", 0.0935, 0.8017, 0.7841], ["O", 0.1941, 0.8356, 0.638], ["O", 0.8094, 0.3679, 0.9204], ["O", 0.7244, 0.865, 0.9028], ["O", 0.6828, 0.4067, 0.8053], ["Mg", 0.0633, 0.3299, 0.8727], ["O", 0.4233, 0.2165, 0.7567], ["O", 0.2237, 0.5473, 0.8321], ["O", 0.9614, 0.885, 0.778], ["O", 0.1008, 0.4877, 0.8983], ["Mg", 0.6787, 0.2897, 0.8852], ["O", 0.6798, 0.3579, 0.6382], ["Mg", 0.4402, 0.9601, 0.8182], ["O", 0.1727, 0.9936, 0.6895], ["O", 0.4738, 0.4942, 0.9656], ["Si", 0.4538, 0.5062, 0.6783], ["O", 0.1915, 0.8751, 0.7414], ["O", 0.4663, 0.6155, 0.8612], ["O", 0.6198, 0.5394, 0.7571], ["O", 0.0786, 0.9749, 0.868], ["O", 0.8503, 0.4792, 0.8545], ["O", 0.9876, 0.9759, 0.9617], ["O", 0.8059, 0.9583, 0.8414], ["O", 0.3736, 0.3504, 0.8108], ["Mg", 0.8572, 0.0159, 0.7114], ["Si", 0.7076, 0.4722, 0.839], ["Mg", 0.6583, 0.9668, 0.765], ["O", 0.8564, 0.8299, 0.7013], ["Mg", 0.4346, 0.6263, 0.7593], ["O", 0.4803, 0.6662, 0.8026], ["O", 0.3415, 0.6528, 0.9652], ["O", 0.2228, 0.2904, 0.8628], ["O", 0.3483, 0.8395, 0.6835], ["O", 0.6776, 0.0112, 0.6975], ["Mg", 0.5511, 0.3652, 0.7284], ["Mg", 0.1419, 0.3174, 0.7208], ["Mg", 0.4735, 0.9791, 0.8788], ["O", 0.8435, 0.6691, 0.639], ["Si", 0.3625, 0.1552, 0.928], ["O", 0.3336, 0.1716, 0.64], ["O", 0.8381, 0.6429, 0.9663], ["O", 0.3112, 0.7077, 0.7442], ["O", 0.8671, 0.0597, 0.7559], ["O", 0.308, 0.8669, 0.7882], ["Mg", 0.4911, 0.822, 0.71], ["O", 0.6785, 0.1196, 0.8686], ["O", 0.0809, 0.1396, 0.7989], ["Mg", 0.9729, 0.947, 0.8244], ["O", 0.8207, 0.1529, 0.6374], ["Mg", 0.8437, 0.8322, 0.6589], ["O", 0.3667, 0.1767, 0.9637], ["Mg", 0.6568, 0.1863, 0.9451], ["Mg", 0.5473, 0.7734, 0.926], ["O", 0.0029, 0.0051, 0.6386], ["O", 0.0093, 0.4063, 0.7298], ["O", 0.6917, 0.3682, 0.9654]]}, "definitions": "The barrier for holes is the channel's valence edge less the insulator's, and that for electrons is the insulator's conduction edge less the channel's. By our own rule, the glass's valence edge passes over one filled level for every 20 anions, which in oxides usually puts it 0.2 to 0.7 eV under the highest, and with nitrogen can put it further. Its conduction edge passes over up to as many empty levels that are spread over fewer than ten atoms.", "run_times": ["r²SCAN and HSE06 on the channel's crystal (8 atoms): 8 s on 16 vCPUs (Intel Xeon).", "melt, quench and vibrations of the glass with PET-MAD, 6 runs (132 atoms): 2,830 to 3,625 s each on 4 vCPUs (AMD EPYC).", "r²SCAN relaxation of the glass in the DFT code, 6 runs (132 atoms): 139 to 285 s each on 16 vCPUs (AMD EPYC, Intel Xeon).", "levels of the glass in the DFT code, once with HSE06 and twice with dielectric-dependent PBE0, 6 runs (132 atoms): 309 to 537 s each on 16 vCPUs (AMD EPYC, Intel Xeon).", "melt and quench of the insulator on the channel with PET-MAD, 10 runs (301 atoms): 630 to 2,177 s each on 16 vCPUs (AMD EPYC, Intel Xeon).", "r²SCAN relaxation of the stack in the DFT code, 10 runs (397 atoms): 172 to 303 s each on 16 vCPUs (AMD EPYC, Intel Xeon)."]}